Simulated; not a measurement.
{"formula": "Sr2SnO4", "space_group": "Cmce", "property": "lattice thermal conductivity", "of": {"temperature_K": 300}, "method": {"name": "harmonic phonons by finite displacements in r²SCAN", "program": "Our DFT code for the forces and phonopy 4.13 for the interpolation, with our own scripts for the force constants and sums", "known_error": "In our tests of r²SCAN, 11 of 136 crystals with a measured structure had an imaginary mode, and in 7 crystals whose lowest mode was at 20i to 73i cm⁻¹, VASP's lay within 9 cm⁻¹ of it."}, "notes": ["Wavevectors q are in the reciprocal axes of the conventional cell.", "The values leave out spin–orbit coupling.", "The remaining notes are on the crystal's structure and ground state.", "The gap in r²SCAN is typically 20 to 30% too narrow, by our tests."], "caution": "Some of these results are doubtful; see the notes after them.", "structure": {"cell": {"a": 5.718, "b": 12.535, "c": 5.807}, "sites": [["Sr", "8f", 0, 0.1469, 0.4873], ["Sn", "4a", 0, 0, 0], ["O", "8e", 0.25, 0.4833, 0.25], ["O", "8f", 0, 0.1628, 0.0468]], "relaxed_in": "r²SCAN", "starting_structure": "a calculated one from the Materials Project"}, "values": {"conductivity_W_per_m_K": null}, "ground_state": {"method": "r²SCAN", "program": "our DFT code", "energy_above_hull_meV_per_atom": 0, "magnetic_order": "none"}, "notes_on_the_results": {"notes": ["No conductivity was calculated, since the Boltzmann equation needs every phonon to be real.", "There are imaginary modes at 1 of the 6 wavevectors that were calculated. The lowest calculated mode is 53i cm⁻¹ at the zone-boundary point q = (1, 0, 0). It has 71% of its kinetic energy on O and 29% on Sr. O moves furthest. So the crystal would distort at 0 K, unless zero-point motion prevents it. Heat can make such a structure stable, which harmonic phonons can't show."]}, "run_times": {"this_property": ["Our DFT code, r²SCAN single point, 62 runs: from 16 s (14 atoms, 48 k-points) to 1.7 min (28 atoms, 24 k-points) on 4 vCPUs, summing to 60 min.", "Our DFT code, r²SCAN DFPT permittivity and Born charges with their ground state (14 atoms, 48 k-points, 128-point k-mesh for the field's response in a reduced basis): 1.7 min on 16 vCPUs (Intel Xeon).", "phonopy, phonon spectrum and thermal properties from given force constants (14 atoms): 3 s on 4 vCPUs (AMD EPYC).", "phonopy, phonon density of states from given force constants (14 atoms): 2 s on 4 vCPUs (AMD EPYC).", "Together these used 4.5 vCPU-hours."]}}